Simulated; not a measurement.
{"formula": "NaAcSe2", "space_group": "R-3m", "property": "refractive index and optical absorption", "method": {"name": "r²SCAN+rVV10 by independent particles, moved to HSE06's gap, without excitons, local fields, phonons or spin–orbit coupling", "program": "dft", "known_error": "In our tests on 54 crystals with direct gaps over 1.2 eV, it missed the refractive index measured below the gap by 3% on average, while Abbe numbers were about a quarter too high, and absorption near the edge was often only half the measured."}, "notes": ["The onsets share the error of HSE06's gap. In our tests on 150 semiconductors to which it gave 1 to 4 eV, HSE06 missed the measured gap by 0.3 eV on average, and was up to about 1 eV too narrow in ionic ones.", "Coordinates of k are in the reciprocal axes of the conventional cell.", "The remaining notes are on the crystal's structure and ground state.", "The gap in r²SCAN+rVV10 is typically 20 to 30% too narrow, by our tests."], "caution": "Some of these results are doubtful; see the notes after them.", "values": {"refractive_index_at_long_wavelengths": 2.27, "electronic_permittivity": 5.16, "refractive_index_at_589_nm": 2.4, "refractive_index_at_589_nm_by_polarisation": {"across c": 2.44, "along c": 2.32}, "birefringence_at_long_wavelengths": 0.097, "birefringence_at_589_nm": 0.116, "abbe_number": 13, "onset_of_direct_absorption_at_1_per_μm_eV": 3.55, "onset_above_band_gap_eV": 0.49, "onset_of_direct_absorption_at_10_per_μm_eV": 3.68, "direct_absorption_at_589_nm_per_μm": 0, "efficiency_of_an_ideal_solar_cell_0.5_μm_thick_by_direct_absorption_percent": 0.9}, "structure": {"cell": {"a": 4.486, "c": 20.654}, "sites": [["Na", "3a", 0, 0, 0], ["Ac", "3b", 0, 0, 0.5], ["Se", "6c", 0, 0, 0.2497]], "relaxed_in": "r²SCAN+rVV10", "starting_structure": "a calculated one from the Alexandria database"}, "ground_state": {"method": "r²SCAN+rVV10", "program": "dft", "energy_above_hull_meV_per_atom": 0, "magnetic_order": "none"}, "notes_on_the_results": {"notes": ["Every transition is moved up by 0.46 eV, which makes the least direct gap 3.55 eV, as in HSE06. The band gap in HSE06 is 3.06 eV, and without phonons nothing is absorbed between the two.", "The transition across r²SCAN+rVV10's least direct gap, at the zone-boundary point k = (0, 0.5, 1), is allowed: its Kane energy 2|p|²/m is 1.66 eV, as a mean over polarisations (0.79 across c and 3.4 along c). Another strong transition lies only 0.14 eV higher, and isn't counted.", "Up to 11 eV, the mean ε₂, smoothed by 0.1 eV, has peaks of 6.0 at 4.4 eV and 8.7 at 6.8 eV.", "Sunlight (AM1.5G) offers 1.5 mA/cm² above the band gap of 3.06 eV, of which a film 500 nm thick on a mirror, with no reflection at its front, absorbs 0.4 by direct transitions. With only the radiative loss of a perfect absorber with that gap, a film's efficiency would be 0.9%. With so indirect a gap a real film also absorbs with a phonon's help, as silicon does, and could be far more efficient.", "Spin–orbit coupling, which is left out, narrows the least direct gap by 0.15 eV, and may move the onsets by as much."]}, "run_times": {"this_property": ["HSE06 single point with band energies (4 atoms, 108 k-points, bands at 4 k-points): 30 s on 16 vCPUs (Intel Xeon).", "r²SCAN+rVV10 single point with independent-particle optics, 2 runs (4 atoms, 196 k-points): 14 s (1 k-point for the optics, 22 empty bands) and 3.6 min (34 empty bands, k·p interpolation between the k-points) on 4 vCPUs (Intel Xeon).", "Together these used 23 vCPU-minutes."]}}